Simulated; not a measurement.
{"material": "amorphous Sn₂₉Al₂₅In₂₄Ga₂₂ oxide", "nominal_atomic_percent": {"Al": 9.45, "Ga": 8.32, "In": 9.07, "O": 62.19, "Sn": 10.96}, "how_its_cells_were_made": "The learned potential PET-MAD-S 1.6 cooled 6 melts of about 100 atoms (starting temperature 3700 to 4300 K) at 82 to 95 K/ps, with its pressure corrected to DFT's, to 45% of their starting temperature, and then to 300 K in a few ps. VASP, in r²SCAN+rVV10 without spin, then relaxed each glass's atoms and volume at 0 K. Springs kept the hot anions from pairing. So fast a quench leaves more disorder than a real glass has, and the composition may really crystallise or unmix.", "cell": "Number 6 of 6. One cell's values scatter about the glass's.", "atoms_in_the_cell": {"Al": 9, "Ga": 8, "In": 9, "O": 61, "Sn": 11}, "structure": {"method": "A learned potential's quench, last relaxed in r²SCAN+rVV10 by our DFT code.", "cubic_cell_side_angstrom": 10.727, "positions_angstrom": {"Al": [[4.0, 3.29, 0.44], [0.35, 1.81, 4.27], [0.18, 1.05, 8.95], [0.23, 7.34, 4.57], [2.24, 9.33, 8.37], [9.5, 4.87, 4.5], [2.61, 7.88, 5.85], [2.38, 2.04, 6.51], [2.41, 6.82, 10.4]], "Ga": [[5.47, 1.47, 5.6], [5.88, 3.48, 3.85], [10.0, 9.69, 2.89], [7.88, 1.49, 9.38], [7.82, 6.76, 3.15], [2.43, 8.54, 2.57], [4.03, 6.19, 7.82], [5.21, 6.56, 4.77]], "In": [[6.26, 1.09, 1.45], [10.64, 10.05, 6.36], [9.73, 5.92, 9.51], [1.95, 5.04, 4.97], [4.19, 5.9, 1.99], [1.93, 3.85, 9.08], [7.99, 4.0, 1.35], [6.94, 4.26, 7.15], [0.2, 9.4, 10.7]], "O": [[5.97, 0.31, 4.27], [6.4, 9.78, 1.89], [10.42, 1.36, 5.94], [4.34, 2.44, 4.19], [4.43, 7.59, 3.21], [8.51, 10.48, 9.38], [0.66, 6.0, 0.03], [1.25, 1.96, 2.59], [10.7, 3.54, 4.62], [3.53, 10.12, 2.83], [1.1, 6.69, 6.03], [2.39, 4.05, 0.49], [6.54, 5.91, 5.94], [8.23, 4.96, 3.24], [2.01, 1.3, 4.93], [8.51, 6.74, 8.01], [6.72, 2.69, 8.46], [1.48, 1.87, 8.08], [8.34, 2.04, 0.46], [0.9, 9.41, 1.95], [9.37, 8.03, 10.24], [9.85, 0.89, 3.29], [1.91, 8.44, 9.87], [6.73, 8.16, 10.03], [8.89, 4.32, 6.21], [1.86, 9.33, 6.61], [9.22, 10.23, 1.22], [10.19, 3.71, 1.48], [0.5, 10.1, 8.55], [6.83, 6.86, 1.53], [4.26, 6.81, 0.01], [9.51, 1.97, 8.43], [3.83, 2.86, 9.48], [6.78, 7.86, 4.35], [1.96, 7.88, 4.17], [3.55, 7.99, 7.74], [5.32, 4.46, 0.73], [0.5, 0.95, 10.66], [6.0, 0.37, 7.14], [4.08, 2.0, 6.83], [8.89, 9.06, 6.8], [4.33, 8.83, 5.42], [2.62, 5.78, 8.88], [1.77, 3.71, 6.54], [5.6, 5.5, 8.46], [10.71, 4.35, 8.54], [2.32, 6.94, 1.55], [6.87, 2.7, 2.54], [6.49, 3.0, 5.52], [8.97, 8.05, 2.49], [3.71, 10.46, 8.5], [5.41, 5.2, 3.55], [0.19, 5.83, 3.48], [6.5, 8.3, 7.41], [4.2, 1.86, 1.45], [10.38, 9.05, 4.55], [6.1, 0.85, 10.12], [3.71, 6.19, 5.89], [2.63, 4.66, 3.05], [9.23, 6.65, 4.92], [7.92, 5.15, 10.35]], "Sn": [[6.11, 6.14, 10.34], [8.13, 8.72, 8.66], [10.16, 1.64, 1.42], [5.32, 9.33, 3.61], [10.33, 3.16, 6.94], [1.06, 5.02, 1.78], [3.09, 1.38, 3.08], [7.88, 7.39, 6.16], [4.96, 1.49, 8.61], [4.93, 9.42, 7.22], [7.82, 8.67, 0.95]]}}, "density": {"method": "The volume that VASP's r²SCAN+rVV10 gave after the learned potential's quench.", "known_error": "It was 4% from the measured density (root mean square) in 45 oxide glasses and dense films.", "g_per_cm3": 5.54}, "thermal_conductivity": {"method": "Calculated by the harmonic theory of Allen and Feldman, in r²SCAN+rVV10 without spin, by our plane-wave PAW DFT code. That relaxed the cell's atoms again at its volume, to 0.003 eV/Å, and found its force constants by perturbation theory, at 500 eV and Γ. They were interpolated to 4×4×4 wavevectors, with the long-ranged forces of the Born charges. A mode's diffusivity sums its couplings to the others by the heat flux, and we gave that sum's delta function a Gaussian's standard deviation of 1.2 meV, which is four spacings of the lower half of the modes. The modes have Bose–Einstein statistics, and the structure is frozen at every temperature. Anharmonicity, the long free paths of sound waves, any electrons' heat and a film's interfaces are left out.", "known_error": "It usually reads low, and it failed its check on films. For about 55 bulk oxide glasses at room temperature, it gave a median 0.8 of the measured value, and 0.65 to 1.1 for eight in ten. About a quarter of those were measured as diffusivities, which we multiplied by our own heat capacities. For 19 oxide and nitride films the median was 0.8 too, but that range was 0.5 to 1.6, and it predicted the changes between one laboratory's films no better than assuming none. In–Zn and In–Ga–Zn oxides read 0.45 to 0.75, and no oxide of Hf or Zr could be checked. Other temperatures are nearly unchecked, and the cold values can be much lower still, as Si₃N₄'s was at 100 K.", "at_300_k_w_per_m_k": 0.802, "along_x_y_and_z_at_300_k_w_per_m_k": [0.763, 0.782, 0.86], "by_temperature_w_per_m_k": {"100 K": 0.418, "150 K": 0.566, "200 K": 0.672, "250 K": 0.748, "300 K": 0.802, "400 K": 0.869, "500 K": 0.907, "600 K": 0.93}}, "dielectric_response": {"method": "Perturbation theory in r²SCAN+rVV10 by our DFT code, on a shifted 2×2×2 mesh, with the ions' part from the harmonic modes at Γ. One soft mode can dominate that part in a cell.", "known_error": "These weren't themselves checked against measurements. In 356 oxide cells both constants were a median 2% above those of a method in VASP, whose static constant erred by about 25% against measured oxides. That one was 1.6 to 1.8 times too high for five of nine films with much La or Zr, and only 0.4 to 0.6 of the four highest measured constants, those of Nb₂O₅, SrTa₂O₆, LaLuO₃ and a bismuth borate.", "electronic_dielectric_constant": 3.7, "static_dielectric_constant": 12.0, "mean_born_charges_e": {"Al": 2.83, "Ga": 2.98, "In": 3.3, "O": -2.01, "Sn": 3.95}}, "run_times": ["r²SCAN+rVV10 relaxation, perturbation theory with a field and Allen–Feldman sums in our DFT code (98 atoms): 530 s on 16 vCPUs (AMD EPYC)."]}